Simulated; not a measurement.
{"material": "Pm-3m TmAu(110) on Fm-3m Rh(111)", "family": "joints between two conductors", "design": {"substrate": "Rh", "film": "TmAu", "fit": 1}, "method": "One abrupt interface between two stoichiometric slabs in vacuum, at 0 K, with the film strained to the substrate. Indices are on the axes of each space group's standard setting. Each crystal was relaxed beforehand in r²SCAN+rVV10 in VASP. The learned potential PET-MAD ranked its faces and endings, and with D3 chose the arrangement, and but for magnetic metals and some other magnets set the film's thinning and inner displacements and each slab's far face, which DFT holds as they are. r²SCAN+rVV10 in our DFT code (PAW, 480 eV, dipole correction) relaxed up to 6 Å on each side of the interface, and the same atoms of each slab alone, for up to three pairs of endings. The values are those of the pair with the highest work of separation less the cost of its two cuts, which is the potential's less what the bare slabs gain in DFT.", "check_against_measurements": {"summary": "The works were compared with published values for 30 pairs. The 6 pairs of solid elements, whose values rest on estimated surface energies, were 0.27 J/m² off (root mean square), but the 24 of a metal on a carbide, nitride or boride, mostly measured as liquid drops and then raised by 28% (the median by which the solid metals' calculated surface energies exceed their liquids' measured surface tensions), were 1.3 J/m² too high on average, and their differences hardly beat predicting none (1.15 against 1.26 J/m²). The work functions of 41 faces, nearly all of elements, were 0.31 eV off, and 0.11 eV too low on average. Works between other compounds, and the distance, are unchecked. About a fifth of the library was added after this comparison: most of its magnets, ordered alloys and semimetals, every crystal of over 24 atoms, and those with Pr, Nd or a noble gas.", "properties": {"work of separation": {"bar": "missed, with an error in a change of 1.18 J/m², against a bar of 0.45 and 1.44 for predicting no change", "least_change_taken_as_resolved": "1.45 J/m²"}, "contact potential": {"bar": "missed, with an error in a change of 0.41 eV, against a bar of 0.30 and 0.82 for predicting no change", "least_change_taken_as_resolved": "0.45 eV"}}}, "known_limit": "Where our DFT code holds a lanthanide's 4f shell in the core, it uses pslibrary's PAW files with an added f projector. That projector was set by agreement with VASP, so a repeat in VASP isn't wholly independent.", "warnings": ["The 4f electrons of Tm are held in the core, as for a trivalent atom, by pslibrary's PAW files with an added f projector that was set by agreement with VASP.", "Nothing tests how far the two crystals would react in time, or whether this interface could be grown. Other faces, endings or oxygen contents can give very different values."], "substrate": {"formula": "Rh", "space_group": "Fm-3m", "lattice_lengths_A": [3.795, 3.795, 3.795], "face": "(111)", "cells_in_the_ending": 1, "outer_planes_before_relaxing": "Rh, Rh at 2.2 Å", "bare_work_function_eV": 5.23}, "film": {"formula": "TmAu", "space_group": "Pm-3m", "lattice_lengths_A": [3.51, 3.51, 3.51], "face": "(110)", "cells_in_the_ending": 1, "outer_planes_before_relaxing": "TmAu, TmAu at 2.5 Å", "on_the_relaxed_bare_face": "each element's outermost atom lies at a depth of 0.0 Å for Tm and 0.3 Å for Au", "note": "The lattice lengths are the unstrained crystal's, and the bare levels the strained film's.", "bare_work_function_eV": 3.65}, "fit": "4 cells of TmAu(110) on 11 of Rh(111), with [001] along [2-31], in 68.6 Å² and 106 atoms; the film is strained by +2.5% and −3.9% in the plane and +0.8% along its normal", "values": {"work_of_separation_J_per_m2": 3.94, "shortest_distance_across_A": 2.48, "contact_potential_eV": -1.57}, "standard_errors": {}, "definitions": {"work_of_separation_J_per_m2": "The energy to part the interface into two relaxed slabs, with the film still strained.", "shortest_distance_across_A": "The shortest distance between an atom of the substrate and one of the film.", "contact_potential_eV": "The film's work function less the substrate's, on the bare faces that join."}, "search": ["the learned potential PET-MAD, with D3's dispersion, relaxed 32 placings, and has a work of separation of 3.88 J/m² for this one", "TmAu ends, before relaxing and in one cell of its face, in TmAu, TmAu at 2.5 Å", "the potential has no spin, and was given Y in place of Tm"], "other_endings": [], "bonding": "shortest distance across 2.48 Å (Tm–Rh, the film's atom first); contacts within 1.17 times their covalent radii and 0.7 Å of both atoms' shortest: Tm–Rh 17.5 per nm² at 2.48–3.17 Å, Au–Rh 16.0 per nm² at 2.68–3.10 Å", "structure": {"cell_A": [[-1.342, 6.971, 0.0], [-9.391, -2.324, 0.0], [0.0, 0.0, 38.4]], "symbols": "Rh Rh Rh Rh Rh Rh Rh Rh Rh Rh Rh Rh Rh Rh Rh Rh Rh Rh Rh Rh Rh Rh Rh Rh Rh Rh Rh Rh Rh Rh Rh Rh Rh Rh Rh Rh Rh Rh Rh Rh Rh Rh Rh Rh Rh Rh Rh Rh Rh Rh Rh Rh Rh Rh Rh Rh Rh Rh Rh Rh Rh Rh Rh Rh Rh Rh Tm Au Tm Au Tm Au Tm Au Tm Au Tm Au Tm Au Tm Au Tm Au Tm Au Tm Au Tm Au Tm Au Tm Au Tm Au Tm Au Tm Au Tm Au Tm Au Tm Au", "substrate_atoms": 66, "positions_from_the_learned_potential_A": [[-6.71, 0.77, 7.33], [-8.05, 1.55, 9.47], [-8.04, 0.0, 11.63], [-6.7, 0.77, 13.82], [-8.02, 1.56, 15.95], [-8.03, 0.06, 18.25], [-8.05, 3.1, 7.33], [-9.39, 3.87, 9.47], [-9.38, 2.33, 11.63], [-8.04, 3.11, 13.82], [-9.39, 3.92, 15.95], [-9.37, 2.36, 17.99], [-4.02, 0.77, 7.33], [-5.37, 1.55, 9.47], [-5.36, 0.0, 11.63], [-4.02, 0.78, 13.84], [-5.38, 1.56, 15.99], [-5.41, 0.03, 18.18], [-5.36, 3.1, 7.33], [-6.71, 3.87, 9.47], [-6.7, 2.33, 11.63], [-5.36, 3.1, 13.84], [-6.7, 3.88, 16.01], [-6.71, 2.37, 18.28], [-6.71, 5.42, 7.33], [-6.71, -0.78, 9.47], [-8.04, 4.65, 11.63], [-6.69, 5.43, 13.84], [-6.7, -0.77, 15.99], [-8.08, 4.67, 18.18], [-1.34, 0.77, 7.33], [-2.68, 1.55, 9.47], [-2.68, 0.0, 11.63], [-1.33, 0.77, 13.83], [-2.65, 1.54, 15.98], [-2.61, 0.01, 18.23], [-2.68, 3.1, 7.33], [-4.02, 3.87, 9.47], [-4.02, 2.33, 11.63], [-2.68, 3.1, 13.82], [-4.04, 3.88, 16.02], [-3.99, 2.25, 18.1], [-4.02, 5.42, 7.33], [-4.02, -0.78, 9.47], [-5.36, 4.65, 11.63], [-4.02, 5.42, 13.83], [-4.01, -0.76, 16.04], [-5.39, 4.67, 18.25], [-8.05, -1.55, 7.33], [-9.39, -0.78, 9.47], [-9.38, -2.32, 11.63], [-8.05, -1.53, 13.82], [-9.37, -0.76, 16.04], [-1.35, 6.92, 18.18], [-9.39, 0.77, 7.33], [-1.34, 3.87, 9.47], [-1.34, 2.33, 11.63], [-9.39, 0.77, 13.83], [-1.35, 3.85, 15.98], [-1.29, 2.33, 18.24], [-1.34, 5.42, 7.33], [-2.68, 6.19, 9.47], [-2.68, 4.65, 11.63], [-1.34, 5.42, 13.82], [-2.69, 6.18, 15.97], [-2.67, 4.6, 18.18], [-9.25, 1.85, 31.07], [-7.24, 4.18, 30.7], [-6.9, 2.43, 28.31], [-9.58, 3.59, 28.59], [-9.25, 1.84, 25.75], [-7.24, 4.17, 25.75], [-7.0, 2.42, 23.13], [-9.6, 3.78, 23.14], [-9.46, 1.86, 20.45], [-7.18, 4.07, 20.7], [-4.56, 3.01, 31.07], [-2.54, 5.34, 30.7], [-2.21, 3.59, 28.31], [-4.89, 4.75, 28.59], [-4.55, 3.0, 25.75], [-2.54, 5.33, 25.75], [-2.12, 3.66, 23.15], [-4.9, 4.61, 23.23], [-4.39, 3.22, 20.47], [-2.55, 5.73, 20.65], [-8.58, -1.63, 31.07], [-6.57, 0.69, 30.7], [-6.23, -1.06, 28.31], [-8.91, 0.11, 28.59], [-8.58, -1.64, 25.75], [-6.57, 0.68, 25.75], [-6.15, -1.0, 23.15], [-8.91, -0.02, 23.27], [-8.43, -1.48, 20.52], [-6.63, 0.92, 20.65], [-3.89, -0.47, 31.07], [-1.87, 1.85, 30.7], [-1.54, 0.1, 28.31], [-4.22, 1.27, 28.59], [-3.88, -0.48, 25.75], [-1.87, 1.84, 25.75], [-1.64, 0.09, 23.21], [-4.23, 1.48, 23.1], [-4.05, -0.42, 20.5], [-1.93, 1.72, 20.82]], "relaxed_positions_A": [[-6.71, 0.77, 7.33], [-8.05, 1.55, 9.47], [-8.04, 0.0, 11.63], [-6.7, 0.77, 13.81], [-8.03, 1.56, 15.96], [-8.04, 0.06, 18.27], [-8.05, 3.1, 7.33], [-9.39, 3.87, 9.47], [-9.38, 2.33, 11.63], [-8.05, 3.1, 13.81], [-9.4, 3.91, 15.95], [-9.4, 2.36, 18.0], [-4.02, 0.77, 7.33], [-5.37, 1.55, 9.47], [-5.36, 0.0, 11.63], [-4.02, 0.77, 13.83], [-5.39, 1.55, 15.99], [-5.42, 0.04, 18.19], [-5.36, 3.1, 7.33], [-6.71, 3.87, 9.47], [-6.7, 2.33, 11.63], [-5.36, 3.1, 13.82], [-6.7, 3.87, 16.0], [-6.71, 2.37, 18.26], [-6.71, 5.42, 7.33], [-6.71, -0.78, 9.47], [-8.04, 4.65, 11.63], [-6.7, 5.42, 13.82], [-6.71, -0.78, 15.99], [-8.09, 4.68, 18.17], [-1.34, 0.77, 7.33], [-2.68, 1.55, 9.47], [-2.68, 0.0, 11.63], [-1.33, 0.77, 13.82], [-2.66, 1.53, 15.97], [-2.61, 0.03, 18.24], [-2.68, 3.1, 7.33], [-4.02, 3.87, 9.47], [-4.02, 2.33, 11.63], [-2.69, 3.09, 13.81], [-4.05, 3.88, 16.02], [-4.0, 2.26, 18.11], [-4.02, 5.42, 7.33], [-4.02, -0.78, 9.47], [-5.36, 4.65, 11.63], [-4.03, 5.42, 13.82], [-4.02, -0.77, 16.05], [-5.41, 4.65, 18.28], [-8.05, -1.55, 7.33], [-9.39, -0.78, 9.47], [-9.38, -2.32, 11.63], [-8.05, -1.54, 13.81], [-9.38, -0.77, 16.05], [-1.36, 6.92, 18.21], [-9.39, 0.77, 7.33], [-1.34, 3.87, 9.47], [-1.34, 2.33, 11.63], [-9.39, 0.77, 13.82], [-1.36, 3.85, 15.97], [-1.3, 2.35, 18.21], [-1.34, 5.42, 7.33], [-2.68, 6.19, 9.47], [-2.68, 4.65, 11.63], [-1.34, 5.42, 13.81], [-2.7, 6.17, 15.98], [-2.68, 4.62, 18.16], [-9.27, 1.9, 30.78], [-7.25, 4.22, 30.41], [-6.92, 2.47, 28.02], [-9.6, 3.64, 28.3], [-9.26, 1.89, 25.47], [-7.25, 4.21, 25.47], [-6.93, 2.44, 23.01], [-9.58, 3.7, 23.01], [-9.39, 1.82, 20.43], [-7.15, 4.08, 20.64], [-4.57, 3.06, 30.78], [-2.56, 5.38, 30.41], [-2.22, 3.63, 28.02], [-4.9, 4.8, 28.3], [-4.57, 3.05, 25.47], [-2.56, 5.37, 25.47], [-2.2, 3.67, 22.99], [-4.95, 4.71, 23.1], [-4.39, 3.21, 20.43], [-2.47, 5.68, 20.63], [-8.6, -1.59, 30.78], [-6.58, 0.73, 30.41], [-6.25, -1.02, 28.02], [-8.93, 0.15, 28.3], [-8.59, -1.6, 25.47], [-6.58, 0.72, 25.47], [-6.22, -1.0, 23.01], [-8.94, 0.11, 23.13], [-8.41, -1.49, 20.48], [-6.6, 0.88, 20.6], [-3.9, -0.43, 30.78], [-1.89, 1.9, 30.41], [-1.55, 0.15, 28.02], [-4.23, 1.31, 28.3], [-3.9, -0.44, 25.47], [-1.88, 1.89, 25.47], [-1.57, 0.13, 23.07], [-4.19, 1.39, 22.99], [-4.03, -0.47, 20.44], [-1.96, 1.7, 20.72]], "largest_force_eV_per_A": 0.028}, "run_times": ["structure search with the learned potential PET-MAD and D3 (106 atoms): 143 s on 16 vCPUs (AMD EPYC).", "r²SCAN+rVV10 relaxation of a slab in our DFT code, 3 runs (40 to 106 atoms): 54 to 252 s each on 16 vCPUs (AMD EPYC, Intel Xeon).", "r²SCAN+rVV10 single point of a slab in our DFT code (106 atoms): 204 s on 60 vCPUs (AMD EPYC).", "r²SCAN+rVV10 single point of a slab in our DFT code, 2 runs (40 to 66 atoms): 47 to 86 s each on 16 vCPUs (AMD EPYC)."]}